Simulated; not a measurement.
{"formula": "Ca5Zr3F22", "space_group": "P2_12_12", "property": "electric field gradients and quadrupole couplings", "method": {"name": "r²SCAN", "program": "dft", "known_error": "In our tests on 74 crystals, 83 quadrupole couplings of various elements lay typically 10% from the measured ones, and within 25% four times in five, though small ones can be far off."}, "notes": ["The gradients are for atoms at rest. Vzz is the tensor's principal value of largest size. A coupling is the size of eQVzz/h, for the isotope's tabulated quadrupole moment Q (Stone, IAEA, INDC(NDS)-0833, 2021). A site's number counts its element's sites in the structure's order.", "The remaining notes are on the crystal's structure and ground state.", "The gap of a halide in r²SCAN is typically 25 to 35% too narrow, by our tests."], "caution": "Some of these results are doubtful; see the notes after them.", "structure": {"cell": {"a": 7.387, "b": 9.993, "c": 9.893}, "sites": [["Ca", "2a", 0, 0, 0.0183], ["Ca", "2a", 0, 0, 0.4621], ["Ca", "2b", 0, 0.5, 0.9409], ["Ca", "4c", 0.2366, 0.2885, 0.2475], ["Zr", "2b", 0, 0.5, 0.5392], ["Zr", "4c", 0.2475, 0.2123, 0.7772], ["F", "4c", 0.0037, 0.1971, 0.8788], ["F", "4c", 0.0167, 0.6552, 0.1204], ["F", "4c", 0.0574, 0.8506, 0.2904], ["F", "4c", 0.0647, 0.1528, 0.6291], ["F", "4c", 0.0818, 0.6165, 0.3709], ["F", "4c", 0.0887, 0.3905, 0.7139], ["F", "4c", 0.2166, 0.0093, 0.8296], ["F", "4c", 0.2215, 0.6111, 0.605], ["F", "4c", 0.2254, 0.3939, 0.4684], ["F", "4c", 0.2385, 0.1127, 0.1053], ["F", "4c", 0.2409, 0.8515, 0.0671]], "relaxed_in": "r²SCAN", "starting_structure": "a measured one from the Crystallography Open Database"}, "values": {"sites": {"Ca1": {"Vzz_1e21_V_per_m2": -3.18, "asymmetry": 0.83, "Vzz_axis": "at 25° to its shortest bond (to F)", "isotope": "43Ca", "quadrupole_coupling_size_MHz": 3.14, "highest_NQR_line_MHz": 0.622}, "Ca2": {"Vzz_1e21_V_per_m2": 0.76, "asymmetry": 0.45, "Vzz_axis": "at 74° to its shortest bond (to F)", "isotope": "43Ca", "quadrupole_coupling_size_MHz": 0.752, "highest_NQR_line_MHz": 0.158}, "Ca3": {"Vzz_1e21_V_per_m2": -3.18, "asymmetry": 0.35, "Vzz_axis": "at 12° to its shortest bond (to F)", "isotope": "43Ca", "quadrupole_coupling_size_MHz": 3.14, "highest_NQR_line_MHz": 0.664}, "Ca4": {"Vzz_1e21_V_per_m2": 1.96, "asymmetry": 0.61, "Vzz_axis": "at 87° to its shortest bond (to F)", "isotope": "43Ca", "quadrupole_coupling_size_MHz": 1.93, "highest_NQR_line_MHz": 0.398}, "Zr1": {"Vzz_1e21_V_per_m2": 8.69, "asymmetry": 0.86, "isotope": "91Zr", "quadrupole_coupling_size_MHz": 37.0, "highest_NQR_line_MHz": 10.0}, "Zr2": {"Vzz_1e21_V_per_m2": 9.1, "asymmetry": 0.91, "isotope": "91Zr", "quadrupole_coupling_size_MHz": 38.7, "highest_NQR_line_MHz": 10.4}, "F1": {"Vzz_1e21_V_per_m2": -4.92, "asymmetry": 0.9}, "F2": {"Vzz_1e21_V_per_m2": -5.45, "asymmetry": 0.94}, "F3": {"Vzz_1e21_V_per_m2": 5.14, "asymmetry": 0.45}, "F4": {"Vzz_1e21_V_per_m2": 5.67, "asymmetry": 0.13}, "F5": {"Vzz_1e21_V_per_m2": 9.09, "asymmetry": 0.03}, "F6": {"Vzz_1e21_V_per_m2": 7.66, "asymmetry": 0.66}, "F7": {"Vzz_1e21_V_per_m2": 5.52, "asymmetry": 0.84}, "F8": {"Vzz_1e21_V_per_m2": 5.66, "asymmetry": 0.87}, "F9": {"Vzz_1e21_V_per_m2": 5.06, "asymmetry": 0.34}, "F10": {"Vzz_1e21_V_per_m2": -2.71, "asymmetry": 0.14}, "F11": {"Vzz_1e21_V_per_m2": 5.99, "asymmetry": 0.31}}}, "ground_state": {"method": "r²SCAN", "program": "dft", "energy_above_hull_meV_per_atom": 0, "magnetic_order": "none"}, "notes_on_the_results": {"notes": ["Where the asymmetry is near 1, Vzz's sign and axis say little."]}, "run_times": {"this_property": ["r²SCAN single point with electric field gradients (60 atoms, 54 k-points): 39 s on 16 vCPUs (AMD EPYC)."]}}